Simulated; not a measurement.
{"formula": "CaAgSn3", "space_group": "Cm", "property": "relaxed structure and formation energy", "method": {"name": "r²SCAN", "program": "dft", "known_error": "On alloys and other crystals with few anions or none in our tests, it missed measured formation enthalpies by 0.05 eV per atom and volumes by 1.5% on average. Its competing phases and elements may have used any of our builds. Put on one zero, their energies agreed within 0.13 meV per atom in nine of ten, but about one magnetic run in fifty ended in another state."}, "notes": ["A learned potential took the relaxation's first steps, and DFT finished it. No distortion of lower symmetry was looked for, except any that an order of spins or orbitals brings, so the crystal may be unstable against one.", "The values with spin–orbit coupling rest on a further run, with no atom moved. All the others leave it out.", "The hull is built from a list of measured and predicted phases of these elements, in the same method. Most of those were relaxed by a learned potential and then loosely by DFT, which in a few left the potential's cell as it was.", "In our tests the cohesive energies of 22 transition metals missed by 0.4 eV per atom on average, and a compound carries its elements' errors in proportion.", "The states at the Fermi level are averaged over about 0.1 eV.", "A label such as Sn1 counts that element's sites, in the structure's order.", "The formation energy is relative to fcc Ca, fcc Ag and grey Sn.", "Our list of phases has no other structure of this formula, so none was compared.", "r²SCAN puts grey tin, the reference for Sn, about 0.1 eV per atom too far below white tin, the metal (against the real difference in Mehl et al., arXiv:2010.07168). So a metal's formation energy can be about 0.1 eV too high for each Sn atom, as our fit to measured intermetallics also finds, with a wide scatter. That changes its energy above the hull only where elemental Sn is a competing phase."], "structure": {"cell": {"a": 12.507, "b": 4.362, "c": 5.472, "beta": 113.58}, "sites": [["Ca", "2a", 0, 0, 0], ["Ag", "2a", 0.3692, 0, 0.2541], ["Sn", "2a", 0.2714, 0, 0.6653], ["Sn", "2a", 0.6008, 0, 0.5434], ["Sn", "2a", 0.7243, 0, 0.1395]], "relaxed_in": "r²SCAN", "before_relaxation": {"source": "a calculated one from the Alexandria database", "space_group": "Cm", "cell": {"a": 12.666, "b": 4.374, "c": 5.365, "beta": 111.24}, "sites": [["Ca", "2a", 0, 0, 0], ["Ag", "2a", 0.3717, 0, 0.2811], ["Sn", "2a", 0.2684, 0, 0.6981], ["Sn", "2a", 0.5954, 0, 0.5771], ["Sn", "2a", 0.7252, 0, 0.1789]]}}, "values": {"formation_energy_eV_per_atom": -0.217, "energy_above_hull_meV_per_atom": 123, "cohesive_energy_eV_per_atom": 3.16, "band_gap_eV": 0.0, "states_at_fermi_level_per_eV_per_atom": 0.27, "unenhanced_sommerfeld_coefficient_mJ_per_K2_per_mol_of_atoms": 0.63, "density_g_per_cm3": 6.12, "volume_Å3_per_atom": 27.36, "magnetic_order": "none", "formation_energy_with_spin_orbit_eV_per_atom": -0.216, "band_gap_with_spin_orbit_eV": 0.0, "states_at_fermi_level_with_spin_orbit_per_eV_per_atom": 0.27, "dimensions_of_bonding": 3, "is_polar": true, "nearest_neighbours_Å": {"Ag–Sn": 2.69, "Sn–Sn": 2.94, "Ca–Ag": 3.34}, "neighbours": {"Ca": "2 Ag at 3.34 Å and 10 Sn at 3.39 to 3.89 Å [1 more Sn at 4.46 Å]", "Ag": "5 Sn at 2.69 to 2.96 Å and 2 Ca at 3.34 Å", "Sn1": "6 Sn (2 at 2.94, 2 at 3.47 and 2 at 3.61 Å), 2 Ag at 2.95 and 2.96 Å and 3 Ca (2 at 3.48 and 1 at 3.86 Å) [1 more Ca at 4.46 Å]", "Sn2": "1 Ag at 2.69 Å, 4 Sn (2 at 2.94, 1 at 3.00 and 1 at 3.16 Å) and 4 Ca (2 at 3.49 and 2 at 3.89 Å) [1 more Ca at 4.60 Å]", "Sn3": "2 Ag at 2.74 Å, 6 Sn at 3.00 to 3.61 Å and 3 Ca (2 at 3.39 and 1 at 3.82 Å)"}, "lowest_mixture_of_other_formulas": [{"formula": "CaAgSn", "space_group": "Imm2", "share_of_atoms": 0.6, "formation_energy_eV_per_atom": -0.566, "structure_is_by_analogy": true}, {"formula": "Sn", "share_of_atoms": 0.4}], "energy_above_that_mixture_meV_per_atom": 123}, "notes_on_the_results": {"notes": ["No moments survive from a start with parallel spins."]}, "run_times": {"relaxation_and_ground_state": ["The learned potential PET-MAD, first guess at the structure, which DFT may not use (5 atoms): 11 s on 4 vCPUs (AMD EPYC).", "r²SCAN single point, 4 runs (5 atoms): from 16 s (72 k-points, spin-polarised) to 55 s (720 k-points) on 4 vCPUs (Intel Xeon), summing to 1.9 min.", "r²SCAN relaxation (5 atoms, 315 k-points, 7 steps): 17 s on 16 vCPUs (Intel Xeon).", "r²SCAN single point with band energies (5 atoms, 315 k-points, bands at 433 k-points): 12 s on 16 vCPUs (Intel Xeon).", "r²SCAN single point with density of states (5 atoms, 147 k-points, 1,176-point k-mesh for the density of states): 10 s on 16 vCPUs (Intel Xeon).", "r²SCAN+SOC single point with density of states (5 atoms, 147 k-points, 1,176-point k-mesh for the density of states): 33 s on 16 vCPUs (Intel Xeon).", "Together these used 27 vCPU-minutes."]}}